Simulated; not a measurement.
{"formula": "RbPb2F5", "space_group": "Immm", "property": "electric field gradients and quadrupole couplings", "method": {"name": "r²SCAN", "program": "dft", "known_error": "In our tests on 74 crystals, 83 quadrupole couplings of various elements lay typically 10% from the measured ones, and within 25% four times in five, though small ones can be far off."}, "notes": ["The gradients are for atoms at rest. Vzz is the tensor's principal value of largest size. A coupling is the size of eQVzz/h, for the isotope's tabulated quadrupole moment Q (Stone, IAEA, INDC(NDS)-0833, 2021). A site's number counts its element's sites in the structure's order.", "Spin–orbit coupling is left out, which can move the gradients at and beside Pb. In our tests it moved some heavy elements' by next to nothing, and Bi's in Bi₂Se₃ by over half.", "We haven't compared a gradient at Pb with measurement, so the known error doesn't cover it.", "The remaining notes are on the crystal's structure and ground state.", "Without spin–orbit coupling, the gap in r²SCAN of a halide of Tl or Pb is typically about 10% too narrow.", "With spin–orbit coupling a gap in r²SCAN is usually too narrow, so it needn't be nearer the real one than the gap without."], "structure": {"cell": {"a": 3.695, "b": 6.33, "c": 12.771}, "sites": [["Rb", "2a", 0, 0, 0], ["Pb", "4j", 0.5, 0, 0.3207], ["F", "2d", 0.5, 0, 0.5], ["F", "8l", 0, 0.2579, 0.3514]], "relaxed_in": "r²SCAN", "starting_structure": "a calculated one from the Alexandria database"}, "values": {"sites": {"Rb": {"Vzz_1e21_V_per_m2": -1.8, "asymmetry": 0.25, "Vzz_axis": "along b (towards a neighbouring F)", "isotope": "87Rb", "quadrupole_coupling_size_MHz": 5.8, "highest_NQR_line_MHz": 2.93}, "Pb": {"Vzz_1e21_V_per_m2": -10.2, "asymmetry": 0.34}, "F1": {"Vzz_1e21_V_per_m2": 8.22, "asymmetry": 0.35}, "F2": {"Vzz_1e21_V_per_m2": -2.27, "asymmetry": 0.61}}}, "ground_state": {"method": "r²SCAN", "program": "dft", "energy_above_hull_meV_per_atom": 45, "magnetic_order": "none"}, "run_times": {"this_property": ["r²SCAN single point with electric field gradients (8 atoms, 240 k-points): 5 s on 4 vCPUs (AMD EPYC)."]}}